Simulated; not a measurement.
{"formula": "FeF3", "space_group": "Pm-3m", "property": "dielectric response", "method": {"name": "r²SCAN+U (U = 2.5 eV on Fe) finite displacements for the vibrations and the Born charges, by forces and Berry phases, and HSE06 perturbation theory for the electronic permittivity, at 0 K, in its magnetic order", "program": "dft", "known_error": "In our tests of this method on magnetic insulators in which HSE06 gave a value, most of them with a U, the electronic permittivity was typically 5% from the measured one (12 crystals, whose mean errors reached 10%), and the static one typically 7% (15, many measured at room temperature, whose mean errors reached 21%)."}, "notes": ["Perturbation theory here doesn't take r²SCAN with spin, so the electronic permittivity is HSE06's, on the same structure.", "The indices and the reflectance, at normal incidence, hold well below the gap and above the vibrations, and the polarisability is by Clausius and Mossotti's relation.", "Tensors have x along a and y in the plane of a and b, and a Born tensor is that of the atom at its site's listed position, with a row for each direction of the field.", "The listed frequencies are harmonic, at Γ and transverse, with each degenerate set given once. Stability away from Γ wasn't calculated.", "The remaining notes are on the crystal's structure and ground state.", "In our tests on five chlorides and bromides, the gap in r²SCAN with a U was up to 1.5 eV too narrow. We have tested no fluoride, whose gap may be several eV too narrow.", "r²SCAN+U can choose the wrong magnetic order, or give one to a crystal that really has none."], "values": {"static_permittivity": 7.97, "electronic_permittivity": 2.45, "ionic_permittivity": 5.51, "refractive_index": 1.57, "principal_refractive_indices": [1.566, 1.566, 1.566], "birefringence": 0.0, "reflectance_below_the_gap": 0.049, "electronic_polarisability_Å3_per_formula_unit": 4.46, "static_permittivity_tensor": [[7.97, 0, 0], [0, 7.97, 0], [0, 0, 7.97]], "electronic_permittivity_tensor": [[2.45, 0, 0], [0, 2.45, 0], [0, 0, 2.45]], "born_charges_e": [{"site": "Fe", "mean": 3.88}, {"site": "F", "mean": -1.29, "tensor": [[-2.6, 0, 0], [0, -0.64, 0], [0, 0, -0.64]]}], "infrared_active_frequencies_cm-1": [205, 521], "permittivity_that_each_adds": [4.01, 1.5], "other_optical_frequencies_cm-1": [155], "highest_polar_longitudinal_frequency_cm-1": 685}, "measured": ["Measured on FeF3 (rhombohedral, R-3c): refractive index 1.54 (single crystal, at 525 nm)."], "structure": {"cell": {"a": 3.855}, "sites": [["Fe", "1a", 0, 0, 0], ["F", "3d", 0.5, 0, 0]], "relaxed_in": "r²SCAN+U (U = 2.5 eV on Fe)", "starting_structure": "a calculated one from the Materials Cloud three-dimensional crystals database, as copied in the data set Massive Atomic Diversity"}, "ground_state": {"method": "r²SCAN+U", "program": "dft", "energy_above_hull_meV_per_atom": 9, "magnetic_order": "antiferromagnetic"}, "notes_on_the_results": {"notes": ["Of the 5.51 that the ions add to the mean permittivity, 4.01 comes from the vibration at 205 cm⁻¹ (kinetic energy 63% F and 37% Fe) and 1.50 from that at 521 cm⁻¹ (87% F and 13% Fe). The polar vibrations' mean frequency, weighted by what each adds and taken over inverse squares, is 233 cm⁻¹.", "The lowest optical vibration's kinetic energy is 100% F, and the highest one's 87% F and 13% Fe.", "The structure's symmetry forbids piezoelectricity.", "For comparison, the crystal was relaxed again and calculated wholly in PBEsol, with a U of 3.5 eV on Fe. Its volume there is 0.3% larger. Its gap on the k-mesh is then 3.50 eV. That gives a mean electronic permittivity of 3.01 and a static one of 9.78, with the lowest vibration at 146 cm⁻¹. That relaxation, and any run in PBEsol with phonons or Berry phases, count in this record's times, but not in its values.", "The remaining notes are on the crystal's structure and ground state.", "The crystal lies 9 meV per atom above another structure of this formula, a measured one (COD 1000476) in space group R-3c."]}, "run_times": {"this_property": ["r²SCAN+U finite-difference Γ-point phonons with their ground state (8 atoms, 5×5×5 k-mesh, spin-polarised): 11 s on 16 vCPUs (AMD EPYC).", "r²SCAN+U single point with Berry-phase polarisation, 4 runs (8 atoms, 5×5×5 k-mesh, spin-polarised): 7 to 17 s each on 4 vCPUs (Intel Xeon), summing to 45 s.", "HSE06 single point (8 atoms, 3×3×3 k-mesh, spin-polarised): 8 s on 16 vCPUs (AMD EPYC).", "HSE06 DFPT permittivity and Born charges with their ground state (8 atoms, 3×3×3 k-mesh, further k-points of its own for the field's response, spin-polarised): 39 s on 16 vCPUs (AMD EPYC).", "PBEsol+U single point, 2 runs (8 atoms, spin-polarised): 6 s (5×5×5 k-mesh) and 8 s (7×7×7 k-mesh) on 4 vCPUs (AMD EPYC).", "PBEsol+U relaxation (8 atoms, 5×5×5 k-mesh, spin-polarised, 4 steps): 11 s on 4 vCPUs (AMD EPYC).", "PBEsol+U single point with band energies, 2 runs (8 atoms, 7×7×7 k-mesh, spin-polarised): 8 s (bands at 22 k-points) and 10 s (bands at 33 k-points) on 4 vCPUs (AMD EPYC).", "PBEsol+U DFPT Γ-point phonons, permittivity and Born charges with their ground state (8 atoms, 5×5×5 k-mesh, further k-points of its own for the field's response, spin-polarised): 25 s on 4 vCPUs (AMD EPYC).", "Together these used 23 vCPU-minutes."]}}